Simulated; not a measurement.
{"material": "amorphous La₀.₈Mg₀.₂O₁.₀₂N₀.₂₅ on GaN", "family": "amorphous insulators on GaN and silicon carbide", "design": {"channel": "GaN", "host": "La", "guest": "Mg", "share": 0.2, "nitrogen": 0.2}, "what": "one cell of amorphous La₀.₈Mg₀.₂O₁.₀₂N₀.₂₅", "formula": "La32Mg8N10O41", "method": "Quenched from the melt with the learned potential PET-MAD, which also gave the vibrations, and relaxed with its cell in r²SCAN (our DFT code). The gap with vibrations is from one snapshot, so its difference from the gap at rest is noisy. A gap is at Γ. It passes over one filled level for every 20 anions, and up to as many empty ones that are spread over fewer than ten atoms. The optical permittivity is from r²SCAN in VASP.", "check_against_measurements": {"summary": "Barriers for holes were compared with 18 photoemission values from three groups, mostly of simple oxides on GaN. A change of insulator within one group's values was 0.63 eV off, against 1.03 eV for predicting no change, but among the metal oxides alone it was hardly better than predicting no change. Barriers for electrons failed the same check (1.6 eV off, no better than no change), and oxynitrides, the interface's own dipole and the other properties are unchecked.", "properties": {"barrier for holes": {"bar": "missed, with an error in a change of 0.63 eV, where 0.5 was allowed and predicting no change gives 1.03", "least_change_taken_as_resolved": "0.65 eV"}}, "failed": {"barrier for electrons": "an error in a change of 1.63 eV, against a bar of 0.50 and 1.60 for predicting no change"}}, "known_limit": "Against 12 measured cases on GaN and SiC, ten of this method's conduction edges were within about 0.8 eV, as often high as low. MgO's was about 3 eV too low, and that of an oxide of Al and Ti 1.5 eV too high. So a change in the barrier for electrons between insulators was no better than predicting none.", "caveats": ["By our own rule, a cell is partly crystallised if its cations' strongest Bragg peak is over half a perfect crystal's. Glassy ones have 0.15 to 0.4 of it, and some lie between.", "The hybrid's gaps of these glasses can miss those of real films by about 2 eV either way. Silica's is 9.9 eV against a measured 8.9 (Afanas'ev and Stesmans, 2000), and MgO's barriers on GaN are 2.3 eV for holes and 0.1 for electrons, against a measured 1.2 and 2.8 (Supardan and colleagues, 2019)."], "quench_ps": 13.8, "partly_crystallised": false, "density_g_cm3": 5.715, "optical_permittivity_zz": 4.674, "gap_ev": {"r2scan": 2.426, "hse06": 3.193, "dielectric_dependent_pbe0": 3.653, "dielectric_dependent_pbe0_with_vibrations": 3.47}, "cations": {"La": {"anions_around": 5.938, "median_bond_angstrom": 2.463}, "Mg": {"anions_around": 4.25, "median_bond_angstrom": 2.013}}, "largest_force_left_ev_angstrom": 0.033, "structure_from_learned_potential": {"lattice_angstrom": [[11.616, 0.0, 0.0], [0.0, 11.616, 0.0], [0.0, 0.0, 11.616]], "sites_fractional": [["La", 0.3257, 0.8302, 0.3988], ["O", 0.1797, 0.5181, 0.1594], ["O", 0.9274, 0.1809, 0.4915], ["La", 0.5164, 0.3418, 0.7093], ["La", 0.352, 0.6258, 0.1348], ["N", 0.2001, 0.8472, 0.2298], ["La", 0.0923, 0.9955, 0.1215], ["O", 0.1529, 0.9577, 0.481], ["O", 0.6479, 0.9829, 0.0123], ["N", 0.7648, 0.9744, 0.5312], ["Mg", 0.6633, 0.3454, 0.4684], ["La", 0.7628, 0.1553, 0.6274], ["Mg", 0.8216, 0.9234, 0.3659], ["O", 0.5341, 0.444, 0.5184], ["La", 0.0168, 0.158, 0.8583], ["La", 0.7069, 0.1711, 0.9547], ["N", 0.6397, 0.5936, 0.1377], ["La", 0.402, 0.3008, 0.4417], ["La", 0.2106, 0.854, 0.8692], ["O", 0.9542, 0.1756, 0.0647], ["O", 0.2724, 0.9809, 0.0148], ["La", 0.5764, 0.0113, 0.4329], ["O", 0.3416, 0.4603, 0.7269], ["O", 0.0984, 0.5311, 0.7388], ["O", 0.7462, 0.3633, 0.617], ["O", 0.4583, 0.9658, 0.2355], ["N", 0.4582, 0.1817, 0.1048], ["La", 0.7487, 0.7803, 0.6082], ["La", 0.4169, 0.6348, 0.6371], ["La", 0.8655, 0.6436, 0.351], ["La", 0.3101, 0.043, 0.6121], ["Mg", 0.3478, 0.8875, 0.1326], ["N", 0.8319, 0.0783, 0.8166], ["O", 0.4442, 0.9075, 0.5488], ["La", 0.6176, 0.8019, 0.1744], ["O", 0.9759, 0.3093, 0.7231], ["O", 0.5484, 0.2034, 0.8507], ["La", 0.1002, 0.3305, 0.1096], ["La", 0.2357, 0.5128, 0.8869], ["La", 0.1826, 0.3325, 0.6755], ["O", 0.1262, 0.0909, 0.7013], ["O", 0.9548, 0.8336, 0.7141], ["N", 0.2571, 0.6646, 0.5021], ["La", 0.5127, 0.8862, 0.8654], ["O", 0.9986, 0.4779, 0.9918], ["O", 0.4552, 0.7885, 0.0374], ["O", 0.7056, 0.0251, 0.2629], ["O", 0.3786, 0.7384, 0.8034], ["La", 0.9301, 0.3852, 0.4999], ["La", 0.9842, 0.9862, 0.5861], ["Mg", 0.3537, 0.1104, 0.2282], ["O", 0.0367, 0.9485, 0.9334], ["O", 0.1964, 0.2919, 0.917], ["O", 0.7209, 0.7828, 0.3426], ["O", 0.7176, 0.2844, 0.1319], ["O", 0.5782, 0.5288, 0.7438], ["La", 0.3553, 0.156, 0.9344], ["La", 0.8472, 0.1771, 0.2472], ["La", 0.567, 0.5763, 0.359], ["La", 0.5924, 0.6014, 0.9212], ["Mg", 0.0724, 0.8729, 0.3514], ["O", 0.023, 0.5524, 0.4364], ["N", 0.8557, 0.5957, 0.6228], ["O", 0.4546, 0.7232, 0.2785], ["O", 0.1926, 0.1608, 0.1922], ["O", 0.9677, 0.0012, 0.2933], ["N", 0.1844, 0.3371, 0.4759], ["O", 0.7609, 0.4511, 0.3759], ["O", 0.9495, 0.807, 0.4472], ["O", 0.925, 0.6459, 0.1674], ["La", 0.1227, 0.166, 0.3856], ["La", 0.8522, 0.891, 0.8787], ["La", 0.5191, 0.3718, 0.1271], ["Mg", 0.5746, 0.0594, 0.1535], ["N", 0.4173, 0.4513, 0.2829], ["O", 0.3567, 0.233, 0.6464], ["O", 0.3596, 0.993, 0.801], ["O", 0.3338, 0.1195, 0.3975], ["N", 0.5891, 0.1949, 0.5053], ["O", 0.4227, 0.4995, 0.9914], ["La", 0.2053, 0.5148, 0.371], ["La", 0.0523, 0.6737, 0.6002], ["O", 0.9935, 0.3133, 0.2829], ["La", 0.8091, 0.4786, 0.1116], ["Mg", 0.6865, 0.528, 0.6132], ["La", 0.9017, 0.4781, 0.7959], ["Mg", 0.0634, 0.6165, 0.0805], ["O", 0.7395, 0.4637, 0.9284], ["O", 0.681, 0.7863, 0.8154], ["O", 0.182, 0.6879, 0.9773], ["O", 0.6015, 0.6669, 0.5436]]}, "structure_after_r2scan": {"lattice_angstrom": [[11.35, 0.193, 0.18], [0.193, 11.752, 0.353], [0.18, 0.353, 11.856]], "sites_fractional": [["La", 0.3223, 0.8282, 0.3953], ["O", 0.178, 0.5121, 0.159], ["O", 0.9193, 0.1753, 0.5106], ["La", 0.5197, 0.3563, 0.7208], ["La", 0.3501, 0.6303, 0.127], ["N", 0.1929, 0.8599, 0.2355], ["La", 0.0777, 0.0062, 0.1235], ["O", 0.1507, 0.9599, 0.4802], ["O", 0.6621, 0.9775, 0.012], ["N", 0.7479, 0.9652, 0.5335], ["Mg", 0.6655, 0.3521, 0.4693], ["La", 0.7392, 0.141, 0.6262], ["Mg", 0.8164, 0.9182, 0.3673], ["O", 0.5282, 0.4378, 0.5251], ["La", 0.027, 0.1499, 0.8411], ["La", 0.7269, 0.1753, 0.96], ["N", 0.6336, 0.5942, 0.1318], ["La", 0.411, 0.2938, 0.4409], ["La", 0.2134, 0.8672, 0.8751], ["O", 0.9642, 0.1864, 0.0247], ["O", 0.2654, 0.9941, 0.0142], ["La", 0.5667, 0.0051, 0.4202], ["O", 0.3484, 0.4746, 0.7375], ["O", 0.1009, 0.5416, 0.7441], ["O", 0.735, 0.3501, 0.6191], ["O", 0.4566, 0.9626, 0.2306], ["N", 0.4636, 0.1816, 0.0991], ["La", 0.7456, 0.7719, 0.6198], ["La", 0.4206, 0.651, 0.6399], ["La", 0.865, 0.6448, 0.3524], ["La", 0.3077, 0.0426, 0.6139], ["Mg", 0.3418, 0.8946, 0.1332], ["N", 0.8379, 0.0775, 0.8071], ["O", 0.4303, 0.9004, 0.55], ["La", 0.6208, 0.7954, 0.1653], ["O", 0.9978, 0.3193, 0.7158], ["O", 0.5719, 0.202, 0.8457], ["La", 0.088, 0.324, 0.1028], ["La", 0.2288, 0.515, 0.8968], ["La", 0.2002, 0.363, 0.6693], ["O", 0.1299, 0.0206, 0.7218], ["O", 0.9364, 0.8227, 0.7127], ["N", 0.2619, 0.6561, 0.4989], ["La", 0.5187, 0.8944, 0.8686], ["O", 0.003, 0.4899, 0.9894], ["O", 0.4486, 0.7989, 0.0356], ["O", 0.7032, 0.0228, 0.2598], ["O", 0.3917, 0.7502, 0.8027], ["La", 0.9343, 0.3823, 0.5172], ["La", 0.9778, 0.9776, 0.5892], ["Mg", 0.3544, 0.1117, 0.2267], ["O", 0.0289, 0.9388, 0.9496], ["O", 0.2039, 0.2965, 0.9103], ["O", 0.7178, 0.787, 0.3307], ["O", 0.7208, 0.2866, 0.1422], ["O", 0.5883, 0.5384, 0.7403], ["La", 0.3641, 0.1615, 0.9321], ["La", 0.8067, 0.1843, 0.2977], ["La", 0.5562, 0.5741, 0.3593], ["La", 0.5902, 0.601, 0.9168], ["Mg", 0.0668, 0.8856, 0.3575], ["O", 0.0246, 0.5496, 0.4392], ["N", 0.861, 0.5805, 0.6272], ["O", 0.4449, 0.7213, 0.2709], ["O", 0.1895, 0.1618, 0.1937], ["O", 0.9583, 0.0132, 0.3044], ["N", 0.1814, 0.3339, 0.4741], ["O", 0.762, 0.4637, 0.3852], ["O", 0.9438, 0.8065, 0.449], ["O", 0.915, 0.6447, 0.1668], ["La", 0.1164, 0.1702, 0.3821], ["La", 0.8509, 0.8902, 0.8821], ["La", 0.5186, 0.3659, 0.1308], ["Mg", 0.579, 0.0521, 0.1462], ["N", 0.4205, 0.4446, 0.2883], ["O", 0.3691, 0.2382, 0.6477], ["O", 0.3714, 0.0083, 0.7995], ["O", 0.3475, 0.116, 0.3961], ["N", 0.6225, 0.1953, 0.4399], ["O", 0.4206, 0.5, 0.9934], ["La", 0.2091, 0.5121, 0.364], ["La", 0.0535, 0.6711, 0.5932], ["O", 0.9826, 0.2983, 0.2771], ["La", 0.8065, 0.4793, 0.116], ["Mg", 0.6923, 0.5238, 0.6058], ["La", 0.9067, 0.4769, 0.8032], ["Mg", 0.0598, 0.6168, 0.0824], ["O", 0.7392, 0.4574, 0.9357], ["O", 0.6832, 0.7805, 0.8218], ["O", 0.1865, 0.6903, 0.9837], ["O", 0.6072, 0.6629, 0.533]]}, "run_times": ["r²SCAN and HSE06 on the channel's crystal in our DFT code (4 atoms): 11 s on 16 vCPUs (Intel Xeon).", "melt, quench and vibrations of the glass with PET-MAD, 6 runs (91 atoms): 867 to 961 s each on 4 vCPUs (Intel Xeon).", "r²SCAN relaxation of the glass in our DFT code, 6 runs (91 atoms): 264 to 582 s each on 16 vCPUs (Intel Xeon).", "levels of the glass in our DFT code, once with HSE06 and twice with dielectric-dependent PBE0, 6 runs (91 atoms): 442 to 531 s each on 16 vCPUs (Intel Xeon).", "melt and quench of the insulator on the channel with PET-MAD, 10 runs (278 atoms): 821 to 1,419 s each on 16 vCPUs (AMD EPYC, Intel Xeon).", "r²SCAN relaxation of the stack in our DFT code, 10 runs (368 atoms): 492 to 2,160 s each on 16 vCPUs (Intel Xeon)."]}